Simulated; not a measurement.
{"formula": "TiN", "space_group": "Fm-3m", "property": "the optical frequencies, with the atoms that move in each", "method": {"name": "lattice dynamics at Γ, starting from the crystal as relaxed in vdW-DF-cx", "program": "VASP 6.6.1", "run_in": "vdW-DF-cx", "as_run": ["VASP calculated the vibrations at Γ from displacements in vdW-DF-cx, for the relaxed crystal."], "in_general": "The harmonic frequencies at the zone centre of the primitive cell are calculated in the ground state's own method and magnetic order, for a metal or an insulator. They leave out the longitudinal shift, anharmonicity and the rest of the zone, so they can't show that a crystal is stable. Against 15 or more crystals' measurements, r²SCAN's and HSE06's highest frequency was typically 2 or 3% off, more if soft. Our DFT code gives the force constants, or VASP the forces on displaced atoms, from which our own scripts take them. The scripts impose the crystal's symmetry and the acoustic sum rule, and find the modes."}, "notes": ["VASP calculated the vibrations at Γ from displacements in vdW-DF-cx, for the relaxed crystal."], "structure": {"cell": {"a": 4.213}, "sites": [["Ti", "4a", 0, 0, 0], ["N", "4b", 0.5, 0.5, 0.5]], "relaxed_in": "vdW-DF-cx", "starting_structure": "a measured one from the Crystallography Open Database"}, "values": {"lowest_optical_vibration_at_Γ_in_cm⁻¹": 537, "highest_vibration_at_Γ_without_the_longitudinal_shift_in_cm⁻¹": 537}, "notes_on_the_results": {"notes": ["Optical vibrations at Γ in cm⁻¹: 537 (×3). Its kinetic energy is 77% N and 23% Ti.", "Each element's frequency in cm⁻¹, if one of its atoms moved in every primitive cell, all in step, with the other atoms held, as a root mean square over sites and directions: Ti 256 and N 472. That leaves out the forces between an atom and its own copies, the nearest 3.0 Å away, so an atom that moved alone could be far faster. The root mean square of all the frequencies at Γ, with the three acoustic ones as zero, is 380 cm⁻¹."]}, "run_times": {"this_calculation": ["VASP, vdW-DF-cx forces in one displaced cell for Γ phonons, 2 runs (2 atoms, 22×22×22 k-mesh): 67 to 70 s each on 16 vCPUs (Intel Xeon)."]}}